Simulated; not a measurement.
{"formula": "Y5Ge6", "space_group": "Cmmm", "property": "Bader charges", "method": {"name": "r²SCAN, with Bader's analysis of the density", "program": "our DFT code", "known_error": "In our tests on over 100 crystals, our DFT code's and VASP's mean charges of an element differed by 0.01 e in the median, and by about 0.3 e at most, in perchlorates, where our DFT code's match a calculation with all the electrons."}, "notes": ["Sites are numbered by element in the order of the structure's list, and are given only where an element's atoms differ by 0.05 e or more.", "A Bader charge is not an oxidation state: in a salt it's usually smaller, and in an alloy it also counts how the atoms share the space.", "Our own script averages the atoms' charges, and gives any maximum of the density on a bond between two like atoms of a non-metal or metalloid to those atoms.", "Electrons between the atoms, as in an electride, count as an atom's unless the density has a maximum there."], "structure": {"cell": {"a": 3.971, "b": 29.012, "c": 4.262}, "sites": [["Y", "2a", 0, 0, 0], ["Y", "4i", 0, 0.3856, 0], ["Y", "4j", 0, 0.1992, 0.5], ["Ge", "4i", 0, 0.2813, 0], ["Ge", "4j", 0, 0.0996, 0.5], ["Ge", "4j", 0, 0.4581, 0.5]], "relaxed_in": "r²SCAN", "starting_structure": "a calculated one from the Alexandria database"}, "values": {"mean_charges_e": {"Y": 1.55, "Ge": -1.3}, "charges_of_unlike_sites_e": {"Y1": 1.63, "Y2": 1.54, "Y3": 1.53, "Ge1": -1.5, "Ge2": -1.35, "Ge3": -1.03}, "mean_basin_volumes_Å3": {"Y": 16.9, "Ge": 26.9}}, "ground_state": {"method": "r²SCAN", "program": "our DFT code", "energy_above_hull_meV_per_atom": 45, "magnetic_order": "none"}, "run_times": {"this_property": ["Our DFT code, r²SCAN single point with Bader charges (11 atoms, 560 k-points): 9 s on 16 vCPUs (AMD EPYC)."]}}